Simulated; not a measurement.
{"property": "capture of carriers at a defect's level", "host": "α-Al₂O₃", "formula": "Al2O3", "space_group": "R-3c", "defect": "C on a site of O next to Y on a site of Al", "symbol": "C_O–Y_Al", "level": "(-1/-2)", "method": "Every value is calculated by DFT, and not measured, in our plane-wave PAW DFT code. Each is under its method's name: the screened hybrid HSE06; DD-r²SCAN, which is r²SCAN with a share of 1/ε∞ = 0.322 of unscreened exact exchange; the middle-range hybrid HISS; or plain r²SCAN, whose gap is too narrow. The cell has 190 sites, on r²SCAN's lattice, with one mean-value k-point and smooth cutoffs centred on 510 eV (HSE06 and HISS) and 540 eV (DD-r²SCAN and r²SCAN). Each charge's start came from a search of many sites, shapes and spins in r²SCAN and HSE06, on an earlier build. HSE06 relaxed those starts. To find two states that a downhill path joins, one charge's structure is then given the other charge and relaxed. Each method relaxed both states at those spins, and followed each along the line through the minima, with closed shells kept unpolarised. Lower electronic states were searched for at both minima's structures, and not at the other points. The points take a looser SCF tolerance than the default, which moved a test's energy by under 0.2 meV. Where the carrier leaves its orbital on the defect, the difference of the two curves is extended as a straight line. Levels have Kumagai and Oba's correction (Phys. Rev. B 89, 195205), and count from that method's own band edges. The ions beyond the cell are added, as a second vibration that a point charge displaces, to the relaxation energies, Huang–Rhys factors, light, barriers and cross-sections. Cross-sections follow Alkauskas, Yan and Van de Walle (Phys. Rev. B 90, 075202), on each method's anharmonic curves. All take HSE06's electron–phonon coupling with the bands within 26 meV of the edge, uncorrected for the cell's charge, and a point charge's Sommerfeld factor at HSE06's harmonic mean mass. That analysis is by our own code. There is no spin–orbit coupling, dispersion term, vibrational entropy or narrowing of the gap by vibrations.", "lab_check": {"result": "This kind missed most of the marks that were set before it was compared with measurements. Only its levels passed. The figures are HSE06's, mostly for Si, Ge and GaN, and no gate oxide or silicon nitride was checked.", "levels": "Passed in HSE06 and DD-r²SCAN, and missed in the other two. 55 of 57 were found, and missed by 0.13 eV on average (10% of the gap), and by up to 0.67. DD-r²SCAN's missed by 0.13, HISS's by 0.18 and r²SCAN's by 0.28. Differences within a host missed by 0.14 eV, which is 90% of their mean size, though those over 0.2 eV had the right sign in 93% of pairs. The only three in oxides (Ga₂O₃ and ZnO) were all about 0.4 eV too shallow (34 to 71% of their depth). HSE06's gaps of GaN and AlN are 8% too narrow, and the other hybrids' 5 to 16% too wide. Oxides' gaps may be further off.", "relaxation_energies": "Missed. 20 were too large by 0.17 eV on average (53% of the measured mean), as an offset and not a factor, and the other hybrids' were larger still. In GaN about 0.07 eV of that comes from how the measured ones are defined. Changes within a host were good to 28%, and those over 0.1 eV had the right sign in 96% of pairs. Ten phonon energies were 37% too low, largely as they leave out the ions beyond the cell.", "light": "Missed. All 16 energies were too low, by 0.45 eV on average (17%; DD-r²SCAN's missed by 12% and HISS's by 11%) and by up to 1.3 in ZnO, though changes over 0.2 eV within a host all had the right sign. Ten widths in GaN were within 11% on average, but their order was unreliable.", "cross_sections": "Missed badly. 30 of 44 got a value. The 16 that release under three times their relaxation energy were off by a median factor of 10, and by up to 10⁵. The other 14 were off by a median factor of about 6,000, and by up to 10¹⁰ or more, nearly all too low, as were all 7 at attractive centres.", "barriers": "Missed. The cross-sections' own had a value for only 11, which missed by 0.02 eV on average, or as much as their size. Of the 16 classical barriers on the curves, 8 were under 0.1 eV, and the rest were 0.12 to 2.3 eV. So a high barrier or a small cross-section here doesn't show that the real capture is slow."}, "known_error": "A random sample, of 69 levels of 25 defects, was repeated in HSE06 in a cell about twice as large, at one k-point. In gaps over 2 eV the levels moved by 0.3% of the gap on average, the relaxation energies by 1.5% of their mean and the barriers by 5% of theirs. In narrower gaps those were 1.3%, 7% and 27%, the last mostly in a few cases. Cross-sections typically moved under twofold, but at worst by over 10⁵ (in Ge). By the later, fuller set of those repeats, about one in nine distances between the minima, and one in seven Huang–Rhys factors, moved by 10% or more. Searching 26 crossings in all coordinates changed their barriers by about 20% of their mean, and lowered 5 by over 0.1 eV. In a small cell, VASP's HSE06 repeated 172 sums of the two relaxation energies to 0.3% of their mean in the wider gaps, and to 0.5% in the narrower. In one more it ended in another electronic state, and was 55% higher. A barrier that rests on an extended curve is rough. Searching 61 defects again, with three times the random moves, found a lower state at 7 of their 183 stable charges (4%).", "definitions": "Q is the mass-weighted distance along the straight line from the higher charge's minimum (x = 0) to the lower's (x = 1). A charge's relaxation energy is its energy at the other's structure above its own minimum. Its phonon energy is from the cell's curvature along Q about that minimum, and its Huang–Rhys factor counts the phonons in its relaxation. A barrier on the curves is the least classical energy at which the two states meet, with the carrier at its band's edge. Tunnelling or a crossing off the line can make a real activation energy far lower, and a repulsive centre's field adds to it. Marcus's is (released − λ)²/4λ, for the mean relaxation energy λ, where the two are within twofold. A capture is inverted if it releases more than the final charge's relaxation energy. Light's energies are vertical ones, between the level and that band's edge. They're given where they lie in the gap and both charges keep the carrier on the defect, and don't show that it glows. A width is at half height, for a Gaussian. It takes one vibration along the line for all those in the cell, and so is narrower than they would give wherever soft and stiff ones both take part. A cross-section is for direct capture by many phonons alone, into one final structure, and is the coefficient over √(3kT/m), with the density-of-states mass. It leaves out capture through excited or hydrogen-like states, other vibrations, Auger capture and light, so a real one can be far larger. The carrier is taken to be in its band, though many oxides trap holes by themselves. A host's atom between the sites, with an empty site beside it, has sometimes just swung aside by about 1 Å, with its bonds whole. A small v is a vacancy.", "notes_with_values_in_HSE06_unless_they_name_another_method": ["Some of these results are doubtful; see the notes after them."], "band_gap_eV": {"HSE06": 8.11, "DD-r²SCAN": 10.15, "HISS": 9.45, "r²SCAN": 7.15}, "level_above_valence_band_eV": {"HSE06": 5.88, "DD-r²SCAN": 7.13, "HISS": 6.67, "r²SCAN": 5.17}, "distance_between_the_minima_u½Å": {"HSE06": 1.19, "DD-r²SCAN": 1.2, "HISS": 1.19, "r²SCAN": 1.2}, "longest_move_of_an_atom_Å": {"HSE06": 0.11, "DD-r²SCAN": 0.11, "HISS": 0.11, "r²SCAN": 0.1}, "part_of_each_relaxation_energy_from_ions_beyond_the_cell_eV": 0.39, "states": [{"charge": -1, "net_spin_μB": 1, "structure_in_HSE06": "One C lies on a 4-fold site of O, with 3 Al at 1.89 to 1.96 Å and 1 Y at 2.21 Å. One Y lies on a 6-fold site of Al, with 5 O at 2.07 to 2.29 Å and 1 C at 2.21 Å. Those two atoms are 2.21 Å apart.", "relaxation_energy_eV": {"HSE06": 1.15, "DD-r²SCAN": 1.2, "HISS": 1.21, "r²SCAN": 1.13}, "phonon_energy_meV": {"HSE06": 67, "DD-r²SCAN": 69, "HISS": 70, "r²SCAN": 66}, "Huang_Rhys_factor": {"HSE06": 15.0, "DD-r²SCAN": 15.0, "HISS": 15.0, "r²SCAN": 15.0}}, {"charge": -2, "net_spin_μB": 0, "structure_in_HSE06": "One C lies on a 4-fold site of O, with 3 Al at 1.83 to 1.89 Å and 1 Y at 2.15 Å. One Y lies on a 6-fold site of Al, with 5 O at 2.07 to 2.33 Å and 1 C at 2.15 Å. Those two atoms are 2.15 Å apart.", "relaxation_energy_eV": {"HSE06": 1.14, "DD-r²SCAN": 1.18, "HISS": 1.19, "r²SCAN": 1.12}, "phonon_energy_meV": {"HSE06": 66, "DD-r²SCAN": 68, "HISS": 69, "r²SCAN": 65}, "Huang_Rhys_factor": {"HSE06": 15.0, "DD-r²SCAN": 15.0, "HISS": 15.0, "r²SCAN": 15.0}}], "electron_capture": {"reaction": "C_O–Y_Al(-1) + e⁻ → C_O–Y_Al(-2)", "centre": "repulsive", "energy_released_eV": {"HSE06": 2.23, "DD-r²SCAN": 3.01, "HISS": 2.77, "r²SCAN": 1.98}, "Marcus's_barrier_eV": {"HSE06": 0.26, "DD-r²SCAN": 0.69, "HISS": 0.52, "r²SCAN": 0.16}, "emitted_light_eV": {"HSE06": 1.1, "DD-r²SCAN": 1.83, "HISS": 1.58, "r²SCAN": 0.87}, "its_width_at_0_K_eV": {"HSE06": 0.71, "DD-r²SCAN": 0.73, "HISS": 0.73}, "absorbed_light_that_frees_the_carrier_eV": {"HSE06": 3.39, "DD-r²SCAN": 4.22, "HISS": 3.98, "r²SCAN": 3.12}, "direct_multiphonon_cross_section_at_300_K_cm²": {"HSE06": 1.8e-20, "DD-r²SCAN": 2.8e-23, "HISS": 3.6e-22, "r²SCAN": 8.9e-20}, "its_range_among_the_hybrids_in_decades": 2.8, "in_HSE06": {"coupling_eV_per_u½Å": 0.0098, "coupling_taken_at": "C_O–Y_Al(-2)", "Sommerfeld_factor_at_300_K": 0.011, "coefficient_at_300_K_cm³_per_s": 3.4e-13, "cross_section_cm²": {"150 K": 3.6e-21, "450 K": 5.2e-20}, "its_activation_energy_near_300_K_eV": 0.06}}, "hole_capture": {"reaction": "C_O–Y_Al(-2) + h⁺ → C_O–Y_Al(-1)", "centre": "attractive", "energy_released_eV": {"HSE06": 5.88, "DD-r²SCAN": 7.13, "HISS": 6.67, "r²SCAN": 5.17}, "barrier_on_the_curves_eV": {"HSE06": "over 2.5", "DD-r²SCAN": "over 2.5", "HISS": "over 2.5", "r²SCAN": "over 2.5"}, "Marcus's_barrier_eV": {"HSE06": "over 2.5", "DD-r²SCAN": "over 2.5", "HISS": "over 2.5", "r²SCAN": "over 2.5"}, "emitted_light_eV": {"HSE06": 4.73, "DD-r²SCAN": 5.93, "HISS": 5.46, "r²SCAN": 4.03}, "its_width_at_0_K_eV": {"HSE06": 0.72, "DD-r²SCAN": 0.74, "HISS": 0.74, "r²SCAN": 0.71}, "absorbed_light_that_frees_the_carrier_eV": {"HSE06": 7.02, "DD-r²SCAN": 8.32, "HISS": 7.86, "r²SCAN": 6.28}, "doubts_on_the_cross_section": "In HSE06 the capture releases over three times its relaxation energy, where one vibration gives far too little, and other routes usually take over. An attractive centre often captures much faster through its hydrogen-like states.", "direct_multiphonon_cross_section_at_300_K_cm²": {"HSE06": "under 1e-24", "DD-r²SCAN": "under 1e-24", "HISS": "under 1e-24", "r²SCAN": "under 1e-24"}, "in_HSE06": {"coupling_eV_per_u½Å": 0.0003, "coupling_taken_at": "C_O–Y_Al(-1)", "Sommerfeld_factor_at_300_K": 31.0}}, "agreement_between_methods": {"the_level_lies": {"in the gap's upper half": "HSE06, DD-r²SCAN, HISS and r²SCAN"}, "the_lower_barrier_on_the_curves_is": {"the electron's": "HSE06, DD-r²SCAN, HISS and r²SCAN"}, "the_electron's_capture_is": {"inverted": "HSE06, DD-r²SCAN, HISS and r²SCAN"}, "the_hole's_capture_is": {"inverted": "HSE06, DD-r²SCAN, HISS and r²SCAN"}, "range_of_λ_among_the_hybrids_as_percent_of_its_mean": 5}, "atoms_in_HSE06": {"orbital_that_takes_the_carrier": "By Löwdin's projections at x = 0.5 and one k-point, which can make like atoms differ, it has 65% on C1 (mostly p) and 12% on Y1 (mostly d), and 0% on the half of the atoms that is furthest from the defect.", "bonds_and_near_distances_that_change_most_Å_from_-1_to_-2": ["Al2–O9 1.949 → 2.041", "Al2–O7 2.044 → 2.129", "Al1–O8 1.941 → 2.023", "Al3–C1 1.964 → 1.891", "Al2–C1 1.908 → 1.836", "O6–Al1 2.036 → 2.107"], "columns": "atom | place at x = 0, in Å from the defect's middle | move to x = 1, in Å | moments at x = 0 and 1, in μB | Bader charges likewise", "nearest_atoms": ["C1 | -0.36 0.66 -0.81 | 0.01 -0.04 0.03 | 0.58 0.00 | -2.19 -2.78", "Y1 | 0.36 -0.66 0.81 | -0.03 0.03 0.03 | 0.12 0.00 | 2.12 2.06", "Al1 | -2.10 0.66 -1.52 | 0.07 -0.01 0.06 | 0.04 0.00 | 2.54 2.52", "Al2 | 0.37 2.14 0.16 | -0.02 -0.04 -0.10 | 0.04 0.00 | 2.54 2.52", "Al3 | 0.28 -0.75 -2.02 | -0.02 0.05 0.03 | 0.04 0.00 | 2.55 2.54", "O1 | 1.24 1.04 1.59 | 0.02 0.01 0.00 | 0.00 0.00 | -1.66 -1.67", "O2 | -1.61 -0.85 1.53 | -0.03 -0.02 0.03 | 0.01 0.00 | -1.67 -1.68", "O3 | 1.41 -2.35 1.52 | 0.01 -0.03 -0.01 | 0.01 0.00 | -1.66 -1.68", "O4 | 1.95 -0.85 -0.77 | 0.02 -0.01 0.01 | 0.00 0.00 | -1.68 -1.69", "O5 | -0.49 -2.10 -0.76 | 0.00 -0.04 0.02 | 0.01 0.00 | -1.69 -1.69", "O6 | -1.36 1.95 -2.92 | -0.03 0.04 -0.06 | 0.04 0.00 | -1.72 -1.74", "O7 | -1.13 2.06 1.54 | -0.02 0.02 0.03 | 0.01 0.00 | -1.73 -1.73", "O8 | -3.52 0.64 -2.85 | 0.00 0.00 0.00 | 0.00 0.00 | -1.73 -1.73", "O9 | 1.07 3.40 1.47 | -0.01 0.00 -0.01 | 0.00 0.00 | -1.72 -1.72"]}, "curves_in_HSE06": {"columns": "x | Q in u½Å | the cell's energy in eV above its own minimum, of C_O–Y_Al(-1) | of C_O–Y_Al(-2). Brackets mark a point that the curve leaves out, as one charge's electrons are changing their state there or before it, and a dash one that wasn't obtained.", "points": ["-1.83 | -2.17 | 2.602 | 5.851", "-1.35 | -1.60 | 1.401 | 4.057", "-0.88 | -1.05 | 0.601 | 2.623", "-0.43 | -0.51 | 0.141 | 1.513", "0.00 | 0.00 | 0.000 | 0.741", "0.25 | 0.30 | 0.048 | 0.417", "0.50 | 0.59 | 0.190 | 0.185", "0.75 | 0.89 | 0.427 | 0.046", "1.00 | 1.19 | 0.758 | 0.000", "1.43 | 1.70 | 1.551 | 0.140", "1.90 | 2.25 | 2.705 | 0.600", "2.37 | 2.81 | 4.204 | 1.401", "2.87 | 3.40 | 6.112 | 2.601"]}, "host_crystal": {"primitive_cell_Å": ["-4.7596 0.0000 0.0000", "2.3798 -4.1219 0.0000", "-2.3798 1.3740 4.3321"], "supercell_matrix": [[-2, -3, -1], [0, 2, -1], [3, 0, -1]], "nearest_image_Å": 12.7, "means_over_directions_in_r²SCAN": {"optical_permittivity": 3.1, "static_permittivity": 10.1, "mean_longitudinal_optical_phonon_meV": 108}, "masses_of_one_band_and_valley_in_HSE06": {"electron": {"density_of_states": 0.38, "harmonic_mean": 0.38}, "hole": {"density_of_states": 2.1, "harmonic_mean": 0.9}}}, "notes_on_the_results": {"notes_with_values_in_HSE06_unless_they_name_another_method": ["This C_O–Y_Al(-2) lies 0.99 eV above the lowest that was found at that charge, which is no longer the defect as it's named. The level between the two charges' lowest states is at 4.89 eV from the valence band's edge."]}, "run_times": ["HSE06 relaxation and search for lower electronic states in our DFT code, 4 runs (190 atoms): 17 to 32 s each on one H100.", "HSE06 in our DFT code: both charges' relaxations, the points of both curves, and the searches for lower electronic states (190 atoms): 193 s on one H100.", "HSE06 relaxation of the perfect supercell, and band edges in the primitive cell, in our DFT code (190 atoms): 22 s on one H200.", "HSE06 electron–phonon couplings with the band edges in our DFT code (190 atoms): 106 s on one H100.", "DD-r²SCAN in our DFT code: both charges' relaxations, the points of both curves, and the searches for lower electronic states (190 atoms): 238 s on one H100.", "DD-r²SCAN relaxation of the perfect supercell, and band edges in the primitive cell, in our DFT code (190 atoms): 14 s on one H200.", "HISS in our DFT code: both charges' relaxations, the points of both curves, and the searches for lower electronic states (190 atoms): 282 s on one H100.", "HISS relaxation of the perfect supercell, and band edges in the primitive cell, in our DFT code (190 atoms): 28 s on one H200.", "r²SCAN in our DFT code: both charges' relaxations, the points of both curves, and the searches for lower electronic states (190 atoms): 666 s on 32 vCPUs (AMD EPYC 9755).", "r²SCAN relaxation of the perfect supercell, and band edges in the primitive cell, in our DFT code (190 atoms): 12 s on 32 vCPUs (AMD EPYC)."]}